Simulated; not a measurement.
{"formula": "Pr(HF)(BF4)2F", "space_group": "P2_1/m", "property": "large polarons", "method": {"name": "r²SCAN, by Fröhlich's model and Feynman's solution of it, from the band masses, the Born charges and the vibrations at Γ", "program": "our DFT code", "known_error": "In our tests on six simple semiconductors and halides, the electrons' coupling lay within 20% of the value that follows from measurements in five (listed by Devreese, arXiv:cond-mat/0004497) and was half of it in CuCl (whose measured phonon we took from memory), and holes, edges of d or f bands and compounds of Pb, Bi or Po weren't tested; none of those tests used our PAW files with 4f in the core."}, "notes": ["With 4f held in the core, the band edges are those of the other electrons, and the real crystal may have a 4f level between them.", "Masses are in electron masses, at the polar phonons' energy from each band edge, and α is the Fröhlich coupling. The model leaves out short-range forces, which can trap a carrier whatever its α.", "Here k is in the reciprocal vectors of the cell that is given.", "The remaining notes are on the crystal's structure and ground state.", "Pr is calculated as trivalent, with its 4f electrons held in the core, so their moment and levels are left out. Its PAW file is pslibrary's, regenerated with an added f projector that was set by agreement with VASP.", "Pr's filled 4f level can really lie above the anions' bands, and narrow the gap greatly.", "The gap in r²SCAN is usually too narrow, unless a real 4f level lies inside it."], "caution": "Some of these results are doubtful; see the notes after them.", "structure": {"cell": {"a": 7.192, "b": 5.928, "c": 8.756, "beta": 112.88}, "sites": [["Pr", "2e", 0.2357, 0.25, 0.1582], ["B", "2e", 0.4219, 0.25, 0.8107], ["B", "2e", 0.739, 0.25, 0.5493], ["H", "2e", 0.9453, 0.25, 0.3636], ["F", "2a", 0, 0, 0], ["F", "2e", 0.2809, 0.25, 0.8868], ["F", "2e", 0.33, 0.25, 0.6428], ["F", "2e", 0.5757, 0.25, 0.3959], ["F", "2e", 0.9192, 0.25, 0.525], ["F", "2e", 0.9522, 0.25, 0.2561], ["F", "4f", 0.2695, 0.5575, 0.3605], ["F", "4f", 0.4527, 0.5573, 0.1322]], "relaxed_in": "r²SCAN", "starting_structure": "a calculated one from the Materials Project"}, "values": {"electron_frohlich_coupling": null, "electron_polaron_binding_meV": null, "electron_polaron_mass_m_e": null, "hole_frohlich_coupling": 18.2, "hole_polaron_binding_meV": null, "hole_polaron_mass_m_e": null, "mean_longitudinal_polar_phonon_meV": 50}, "ground_state": {"method": "r²SCAN", "program": "our DFT code", "energy_above_hull_meV_per_atom": 0, "magnetic_order_without_4f_moments": "none"}, "notes_on_the_results": {"notes": ["ε∞ is 1.98 and ε₀ is 5.41, and 1/ε∞ − 1/ε₀, as a mean over directions, is 0.318. The longitudinal polar modes that screen most lie between 22 and 148 meV. One mean stands for them only roughly.", "Electrons, at the zone-boundary point k = (0, 0, 0.5): the conductivity mass is 2.4, and α uses ⟨√m⟩² = 3.4. Summed over the polar modes, α is 10.55, and with a mean phonon of 51 meV the length √(ħ/2mω) is 4.7 Å. The polaron is bound by 749 meV, and its mass is 620. With the band's anisotropy, the coupling is taken to add to the polaron's mass as α = 11.81 would in a round band. By direction and band, the masses run from about 1.5 to 11 or more, so one mass stands for them only roughly. The polaron's binding and mass are unsure, since so strongly coupled a carrier may well trap itself and hop, which a large polaron's model doesn't describe. None of these numbers for the electrons counts as a value, since in r²SCAN another valley at a point near k = (0.5, 0, −0.01), or a flat stretch of the band, lies within 0.05 eV of their edge, and the model leaves that out.", "Holes, at the zone-boundary point k = (0, 0, 0.5): the conductivity mass is 5.0, and α uses ⟨√m⟩² = 10. Summed over the polar modes, α is 18.22, and with a mean phonon of 52 meV the length √(ħ/2mω) is 2.7 Å. The polaron is bound by 1970 meV, and its mass is 96000. With the band's anisotropy, the coupling is taken to add to the polaron's mass as α = 31.71 would in a round band. By direction and band, the masses run from about 1.9 to 120 or more, so one mass stands for them only roughly. The polaron's binding and mass count as no value, since so strongly coupled a carrier may well trap itself and hop, which a large polaron's model doesn't describe."]}, "run_times": {"this_property": ["Our DFT code, r²SCAN DFPT Γ-point phonons, permittivity and Born charges with their ground state (28 atoms, 30 k-points): 11 min on 16 vCPUs (AMD EPYC).", "Our DFT code, r²SCAN single point with band energies (28 atoms, 30 k-points, bands at 105 k-points): 14 s on 16 vCPUs (AMD EPYC).", "Our DFT code, r²SCAN single point with band energies, 3 runs (28 atoms, 30 k-points, bands at 5 k-points): 12 to 15 s each on 4 vCPUs, summing to 41 s.", "Together these used 3.0 vCPU-hours."]}}